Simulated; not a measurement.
{"formula": "Y3Mg7Ir4", "space_group": "C2/m", "property": "Mössbauer parameters", "of": {"nucleus": "193Ir"}, "method": {"name": "r²SCAN", "program": "dft", "known_error": "These runs use's own PAW data, which differ from the ground state's."}, "notes": ["Spin–orbit coupling is left out, which can move the gradients at and beside Ir. In our tests it moved some heavy elements' by next to nothing, and Bi's in Bi₂Se₃ by over half."], "values": {"sites": {"Ir1": {"isomer_shift_mm_per_s": 1.73, "quadrupole_splitting_mm_per_s": -1.63, "Vzz_1e21_V_per_m2": -10.4, "asymmetry": 0.33, "Vzz_axis": "towards a neighbouring Mg"}, "Ir2": {"isomer_shift_mm_per_s": 1.85, "quadrupole_splitting_mm_per_s": -2.24, "Vzz_1e21_V_per_m2": -14.4, "asymmetry": 0.25, "Vzz_axis": "at 74° to its shortest bond (to Mg)"}}, "mean_isomer_shift_mm_per_s": 1.79}, "structure": {"cell": {"a": 15.943, "b": 4.139, "c": 10.409, "beta": 124.26}, "sites": [["Y", "2a", 0, 0, 0], ["Y", "4i", 0.2991, 0, 0.2789], ["Mg", "2c", 0, 0, 0.5], ["Mg", "4i", 0.171, 0, 0.4303], ["Mg", "4i", 0.3204, 0, 0.9897], ["Mg", "4i", 0.4875, 0, 0.7135], ["Ir", "4i", 0.1097, 0, 0.8083], ["Ir", "4i", 0.336, 0, 0.7444]], "relaxed_in": "r²SCAN", "starting_structure": "a calculated one from the Alexandria database"}, "ground_state": {"method": "r²SCAN", "program": "dft", "energy_above_hull_meV_per_atom": 75, "magnetic_order": "none"}, "notes_on_the_results": {"notes": ["The parameters are for atoms at rest. Velocities are for the γ ray of 73 keV. The splitting has the sign of eQVzz, for the ground level's tabulated quadrupole moment Q of +751 mb (Stone, IAEA, INDC(NDS)-0833, 2021). A site's number counts its element's sites in the structure's order.", "By Löwdin's projections in the DFT code, Ir1's d orbitals hold 8.66 electrons, and dxy + dx²−y² − (dxz + dyz)/2 − dz² is −0.01, with z along the axis of Vzz; Ir2's d orbitals hold 8.58 electrons, and dxy + dx²−y² − (dxz + dyz)/2 − dz² is −0.02, with z along the axis of Vzz. These counts move charge from anions to cations, so they compare only between sites with like neighbours, and to about 0.03 electron. A positive imbalance makes Vzz more positive, but uneven p orbitals, which aren't counted, often outweigh it.", "The isomer shift is against Ir metal, from the density at the nucleus by a straight line that is fitted to the measured shifts of 7 sites. So few sites make the known error itself unsure, and five of them are complex ions, which we calculated in salts of our own choice."]}, "run_times": {"this_property": ["r²SCAN single point with electric field gradients (14 atoms, 675 k-points): 28 s on 16 vCPUs (Intel Xeon).", "r²SCAN single point with electric field gradients on a coarser k-mesh as a check (14 atoms, 375 k-points): 3.1 min on 4 vCPUs (Intel Xeon).", "r²SCAN single point (14 atoms, 375 k-points): 31 s on 16 vCPUs (Intel Xeon).", "Together these used 28 vCPU-minutes."]}}